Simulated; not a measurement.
{"formula": "CrMnB", "space_group": "C2/c", "property": "magnetic ground state among collinear orders", "method": {"name": "r²SCAN", "program": "dft", "known_error": "On metals of V to Ni other than oxides and halides in our tests, it told rightly whether a magnet has a net moment or is an antiferromagnet in 82 of 96, made strong magnets' net moments 14% too large on average, and gave moments to 13 of 22 that have no magnetic order. Its competing phases and elements may have used any of our builds. Put on one zero, their energies agreed within 0.13 meV per atom in nine of ten, but about one magnetic run in fifty ended in another state."}, "notes": ["The moments are spins alone, and a site's is that within a sphere whose radius is about 0.4 of its atom's shortest bond.", "r²SCAN puts the magnetic metals Cr, Fe and Co too low in energy beside many of their compounds, so one that has been made can seem unstable, most of all where that element is among its competing phases.", "Plain r²SCAN's moments in the antiferromagnetic metals that we tested were about right where the measured ones are large, but 1 to 2 μB too high where those are about 2 μB or less. Plain r²SCAN also gives moments, small or large, to many metals that have no magnetic order."], "caution": "Some of these results are doubtful; see the notes after them.", "structure": {"cell": {"a": 7.338, "b": 4.199, "c": 8.213, "beta": 116.35}, "sites": [["Cr", "8f", 0.1696, 0.1248, 0.2547], ["Mn", "8f", 0.086, 0.384, 0.9156], ["B", "8f", 0.1117, 0.112, 0.5]], "relaxed_in": "r²SCAN", "starting_structure": "a calculated one from the Open Quantum Materials Database"}, "values": {"magnetic_order": "antiferromagnetic", "kind_of_order_is_decided_in_this_method": true, "net_moment_μB_per_formula_unit": 0.0, "site_moments_μB": {"Cr": [1.55, -1.55], "Mn": [1.95, -1.95], "B": [0.08, -0.08]}, "list_of_orders": [{"order": "spins opposed in all of the Mn–Mn pairs at 2.41 Å and all at 2.45 Å (no moment on Cr)", "energy_meV_per_magnetic_atom": -92}, {"order": "the ground state's order (spins opposed in all of the Mn–Mn pairs at 2.41 Å, all of the Cr–Cr pairs at 2.43 Å and none of the Mn–Mn pairs at 2.45 Å)", "energy_meV_per_magnetic_atom": -86}, {"order": "spins opposed in all of the Mn–Mn pairs at 2.41 Å and 3/4 at 2.45 Å (0.2 μB on only half of the Cr)", "energy_meV_per_magnetic_atom": -68}, {"order": "parallel spins (0.1 μB on Cr and 1.3 μB on Mn)", "energy_meV_per_magnetic_atom": 0}]}, "ground_state": {"method": "r²SCAN", "program": "dft", "energy_above_hull_meV_per_atom": 60}, "notes_on_the_results": {"notes": ["By their coarse meshes of k-points, the list's energies can be several meV off.", "The crystal's relaxation began in space group Fddd with 12 atoms in the primitive cell, and didn't keep that symmetry.", "Spins are opposed in all of the Cr–Cr pairs at 2.43 Å and in 1/3 of the Mn–Mn pairs at 2.45 Å.", "This is the lowest state found from 56 collinear starts. The list's distances and energies, per Cr or Mn atom, are from rougher runs with fewer k-points, on one structure close to the final one. With the two compared states relaxed and with the full k-points, this state lies 83 meV per Cr or Mn atom below parallel spins. The order that is lowest in the list ends 8.3 meV per Cr or Mn atom above this one. The list leaves out further states, from +1.0 up."]}}